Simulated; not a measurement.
{"formula": "Li6Sr3Nb2O11", "space_group": "Pmma", "property": "elastic stiffness", "method": {"name": "r²SCAN, from the stresses under strains of about 1% with the atoms relaxed, at 0 K", "program": "dft", "known_error": "In our tests of r²SCAN on semiconductors and insulators without moments, the bulk modulus was typically 6% from the measured one (167 crystals), and the shear modulus 4%, mostly too high (57)."}, "notes": ["The constants are the independent ones, in Voigt's notation, with x along a and y in the plane of a and b.", "The first three moduli are a polycrystal's, as Hill's means of Reuss's and Voigt's bounds, and they give the sound speeds and the Debye temperature. The hydrostatic bulk modulus is a single crystal's, in the limit of zero pressure. The minimum conductivity is Cahill's estimate of what vibrations alone would carry in the same solid fully disordered, at high temperature, and isn't the crystal's.", "An elastically stable crystal can still have unstable vibrations.", "The remaining notes are on the crystal's structure and ground state.", "In a wide-gap oxide of Ti, V, Nb, Ta, Mo or W, the gap in r²SCAN is typically 0 to 15% below the measured edge of absorption, by our tests."], "structure": {"cell": {"a": 10.56, "b": 8.325, "c": 5.815}, "sites": [["Li", "4g", 0, 0.3557, 0], ["Li", "4k", 0.25, 0.1459, 0.1498], ["Li", "4k", 0.25, 0.3153, 0.7808], ["Sr", "2e", 0.25, 0, 0.6176], ["Sr", "4h", 0, 0.2635, 0.5], ["Nb", "2a", 0, 0, 0], ["Nb", "2f", 0.25, 0.5, 0.2615], ["O", "2f", 0.25, 0.5, 0.9427], ["O", "4i", 0.1069, 0, 0.2815], ["O", "4j", 0.0604, 0.5, 0.2509], ["O", "4k", 0.25, 0.3012, 0.43], ["O", "8l", 0.1108, 0.1743, 0.8684]], "relaxed_in": "r²SCAN", "starting_structure": "a measured one from the Crystallography Open Database"}, "values": {"bulk_modulus_GPa": 101, "shear_modulus_GPa": 57.8, "young_modulus_GPa": 146, "poisson_ratio": 0.26, "elastically_stable": true, "elastic_constants_GPa": {"C11": 192, "C12": 52.7, "C13": 58.6, "C22": 193, "C23": 61.5, "C33": 182, "C44": 45.8, "C55": 60.7, "C66": 54.1}, "density_g_per_cm3": 4.33, "hydrostatic_bulk_modulus_GPa": 101, "bulk_modulus_bounds_GPa": [101, 101], "shear_modulus_bounds_GPa": [57.2, 58.4], "universal_anisotropy_index": 0.1, "bulk_over_shear_modulus": 1.75, "young_moduli_along_x_y_z_GPa": [167, 166, 153], "linear_compressibilities_along_x_y_z_per_TPa": [3.3, 3.22, 3.34], "longitudinal_sound_speed_km_per_s": 6.42, "transverse_sound_speed_km_per_s": 3.65, "mean_sound_speed_km_per_s": 4.06, "debye_temperature_K": 534, "minimum_lattice_thermal_conductivity_W_per_m_K": 1.5}, "ground_state": {"method": "r²SCAN", "program": "dft", "energy_above_hull_meV_per_atom": 0, "magnetic_order": "none"}, "run_times": {"this_property": ["r²SCAN relaxation in a fixed cell for the elastic constants, 7 runs (44 atoms, 54 k-points): from 15 s (3 steps) to 91 s (6 steps) on 16 vCPUs, summing to 5.0 min."]}}